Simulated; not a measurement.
{"formula": "SrSc2Pd9", "space_group": "R-3m", "property": "relaxed structure and formation energy", "method": {"name": "r²SCAN", "program": "dft", "known_error": "On alloys and other crystals with few anions or none in our tests, it missed measured formation enthalpies by 0.05 eV per atom and volumes by 1.5% on average. Its competing phases and elements may have used any of our builds. Put on one zero, their energies agreed within 0.13 meV per atom in nine of ten, but about one magnetic run in fifty ended in another state."}, "notes": ["A learned potential took the relaxation's first steps, and DFT finished it. No distortion of lower symmetry was looked for, except any that an order of spins or orbitals brings, so the crystal may be unstable against one.", "The hull is built from a list of measured and predicted phases of these elements, in the same method. Most of those were relaxed by a learned potential and then loosely by DFT, which in a few left the potential's cell as it was.", "In our tests the cohesive energies of 22 transition metals missed by 0.4 eV per atom on average, and a compound carries its elements' errors in proportion.", "The states at the Fermi level are averaged over about 0.1 eV.", "A label such as Pd1 counts that element's sites, in the structure's order.", "Our list of phases has no other structure of this formula, so none was compared."], "structure": {"cell": {"a": 5.313, "c": 26.209}, "sites": [["Sr", "3a", 0, 0, 0], ["Sc", "6c", 0, 0, 0.1423], ["Pd", "3b", 0, 0, 0.5], ["Pd", "6c", 0, 0, 0.3335], ["Pd", "18h", 0.164, 0.836, 0.2455]], "relaxed_in": "r²SCAN", "before_relaxation": {"source": "a guess, made by putting other elements into a known structure and scaling its cell", "space_group": "R-3m", "cell": {"a": 5.368, "c": 25.751}, "sites": [["Sr", "3a", 0, 0, 0], ["Sc", "6c", 0, 0, 0.1418], ["Pd", "3b", 0, 0, 0.5], ["Pd", "6c", 0, 0, 0.3329], ["Pd", "18h", 0.1648, 0.8352, 0.2474]]}}, "values": {"formation_energy_eV_per_atom": -0.58, "energy_above_hull_meV_per_atom": 178, "cohesive_energy_eV_per_atom": 4.48, "band_gap_eV": 0.0, "states_at_fermi_level_per_eV_per_atom": 0.76, "unenhanced_sommerfeld_coefficient_mJ_per_K2_per_mol_of_atoms": 1.79, "density_g_per_cm3": 8.83, "volume_Å3_per_atom": 17.8, "magnetic_order": "none", "dimensions_of_bonding": 3, "is_polar": false, "nearest_neighbours_Å": {"Pd–Pd": 2.59, "Sc–Pd": 3.02, "Sr–Pd": 3.07}, "neighbours": {"Sr": "18 Pd (6 at 3.07 and 12 at 3.51 Å) and 2 Sc at 3.73 Å", "Sc": "12 Pd (6 at 3.02, 3 at 3.10 and 3 at 3.13 Å), 3 Sc at 3.32 Å and 1 Sr at 3.73 Å", "Pd1": "6 Pd at 2.59 Å and 6 Sc at 3.13 Å [icosahedron]", "Pd2": "9 Pd (3 at 2.76, 3 at 2.78 and 3 at 3.07 Å) and 3 Sr at 3.07 Å", "Pd3": "7 Pd at 2.59 to 2.78 Å, 3 Sc (2 at 3.02 and 1 at 3.10 Å) and 2 Sr at 3.51 Å [icosahedron]"}, "lowest_mixture_of_other_formulas": [{"formula": "ScPd3", "space_group": "Pm-3m", "share_of_atoms": 0.667, "formation_energy_eV_per_atom": -0.867, "structure_is_from": "the Materials Project"}, {"formula": "SrPd3", "space_group": "R-3m", "share_of_atoms": 0.333, "formation_energy_eV_per_atom": -0.54, "structure_is_from": "Alexandria"}], "energy_above_that_mixture_meV_per_atom": 178}, "notes_on_the_results": {"notes": ["The formation energy is relative to fcc Sr (ferromagnetic in r²SCAN, unlike the real metal; the moments lower that metal by about 8 meV per Sr atom), hcp Sc (ferromagnetic in r²SCAN, unlike the real metal; the moments lower that metal by about 40 meV per Sc atom) and fcc Pd (ferromagnetic in r²SCAN, unlike the real metal; the moments lower that metal by about 10 meV per Pd atom).", "No lower state came from starting with parallel or opposed spins."]}, "run_times": {"relaxation_and_ground_state": ["The learned potential PET-MAD, first guess at the structure, which DFT may not use (12 atoms): 11 s on 4 vCPUs (AMD EPYC).", "r²SCAN single point, 8 runs (12 atoms): from 9 s (200 k-points, light settings) to 39 s (196 k-points, spin-polarised, light settings) on 4 vCPUs, summing to 3.1 min.", "r²SCAN single point, 5 runs (spin-polarised, light settings): from 12 s (24 atoms, 98 k-points) to 30 s (12 atoms, 196 k-points) on 16 vCPUs, summing to 1.8 min.", "r²SCAN relaxation (12 atoms, 196 k-points, 5 steps): 6 s on 16 vCPUs (AMD EPYC).", "r²SCAN single point with band energies (12 atoms, 256 k-points, bands at 150 k-points): 12 s on 16 vCPUs (AMD EPYC).", "Together these used 47 vCPU-minutes."]}}